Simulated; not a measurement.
{"subject": "A step of wet etching: the Si–N bond of Si(NH₂)F₂–N(SiH₃)₂, attacked in water by HF, with 3 further water molecules", "context": "The cluster is a free molecule that stands for one site of silicon nitride, with no lattice to hold it. The etchant is met in dilute HF. Clusters and etchants are crossed systematically, so this needn't be a workable etch, and one step's rate isn't a film's etch rate.", "cluster_smiles": "N[Si:1](F)(F)[N:2]([SiH3])[SiH3]", "etchant_smiles": "[FH:3]", "numbered_atoms": "1 is the centre, 2 leaves it, and 3 or an atom like it attacks. Protons on N, O, S and halogens are free to move, so the names are of the starting forms.", "total_charge": 0, "method": {"search": "A learned potential (OrbMol-v2), with a correction for the solvent that we fitted to DFT, searched at random for the complexes, intermediates and saddles, with protons passing directly or by way of the other molecules. It kept only paths on which the named etchant breaks the named bond, though a water may bind the centre too, and which leave the cluster's other bonds whole. So an attack by another of the molecules, on another bond or on a capping group may be faster. Most of that search ran on a quicker network that we taught to copy the potential, which then refined the lowest. All structures are closed shells, so no path by way of radicals, or of the solid's own electrons and holes, was searched.", "structures_and_vibrations": "B3LYP-D4 in PySCF, in a C-PCM continuum of water with SMD's radii (but at least 2 Å for metals), then converged the lowest candidates, followed each saddle downhill to both its ends by relaxations in short steps, and gave the vibrations, by differences of its forces. Its basis is def2-SVP on H to F, and def2-TZVP on heavier atoms without the main groups' f functions, with diffuse functions on N, chalcogens and halogens. Every structure, vibration and energy here is from DFT or beyond. ", "energies": "Final energies are single points by PySCF, in the def2-TZVPD basis with density fitting, in SMD's continuum of water at 25 °C, with SMD18's radii for Br and I and at least 2 Å for each metal. Elements past Kr have def2's scalar-relativistic core potentials, and there is no other relativity, no spin–orbit coupling and no counterpoise correction. The second continuum is C-PCM, with 1.2 times the van der Waals radii (1.32 Å for H, and at least 2.4 Å for metals) and no surface tensions. The values in a vacuum are on the same structures. There most ions with two or more negative charges don't bind their last electrons, which only the basis holds in. CCSD(T) is a composite estimate of its basis limit in a vacuum, with ωB97M-V's solvation energy added: Hartree–Fock in quadruple zeta, MP2's correlation extrapolated from triple and quadruple zeta (both by PySCF), and Psi4's DLPNO-CCSD(T) less its local MP2 in triple zeta, with its normal cut-offs, but for a tight one on pairs and looser ones on triples. The bases are jun-cc-pV(n+d)Z for H, B to F and Al to Cl, cc-pwCVnZ for the d block, and aug-cc-pwCVnZ less its highest diffuse shell for the heavier p block, with core potentials from Cu on. The d block's outer cores and the heavier p block's d shells are correlated, and other cores are frozen. On 14 small reactions of ours, the local approximation was 0.014 eV (0.6% of their mean size) from canonical CCSD(T) on average, and at most 0.04 eV (3%), and bound every complex a little too weakly.", "charges_and_bond_orders": "Charges, Wiberg's bond orders (both in intrinsic atomic orbitals) and frontier levels are ωB97M-V's in SMD. Atoms are numbered by their lines in that point's own structure, and angles are in degrees.", "free_energies": "A free energy adds to each method's energy the zero-point and thermal terms of a rigid rotor and harmonic oscillator, with Grimme's free-rotor entropy for soft modes, at 1 mol/L. Each state is the lowest arrangement that was found for it, with no symmetry number or entropy of conformers, so values are for one bond. Changes of conformer and of hydrogen bonds, the moves of protons away from an intermediate's centre or within the reactants' and products' complexes, and a metal's uptake of water are all taken to be fast.", "barriers_and_rates": "The barrier is the largest rise in free energy along the path, from the separate reactants, their complex, or any intermediate that is reached before that rise's top. B3LYP-D4, with estimated thermal terms, judges which minima off the path are so reached. But where such a minimum seemed deep enough to raise the barrier, and its way in lay within about 30 kJ/mol of that top, ωB97M-V at 25 °C settles it for all methods. Every method's barrier is along the path that is lowest by ωB97M-V, which needn't be its own lowest. Rates are Eyring's, with no tunnelling or recrossing. The continuum is that of pure water at 25 °C at every temperature, which is a rough stand-in for a hot or concentrated bath, and its own entropy is counted in the energy. Bringing molecules together costs a gas's entropy here, so a barrier from the separate reactants probably grows too fast with temperature, by roughly 15 kJ/mol in 100 K, and these rates give no reliable activation energy."}, "known_errors": "These calculations missed their check against measurements, in every method. On 31 measured rates of molecules in water, ωB97M-V's barriers are 13 kJ/mol (17%) off on average, which is over a hundredfold in rate. It orders 49 of 53 clearly different pairs of molecules' rates rightly, but its differences are about as far off as the measured ones are large. Against 19 etch rates of Si, Ge and their compounds, each taken as one site's barrier, it's 27 kJ/mol (30%) off, and orders only 16 of 21 clear pairs rightly, so it doesn't predict selectivities. Its 22 activation energies are 30 kJ/mol (51%) too low on average. No molecule tested an oxidation, fluoride's attack on Si, or any bond of Si or Ge but Si–O, and nothing tested HfO₂, ZrO₂, a low-k film or any III–V compound but AlN. For Si–N bonds, ωB97M-V's barriers are 38 kJ/mol (40%) too low on average against six etch rates of silicon nitride, and they wrongly make it faster than silica in dilute HF. In our own tests, three new searches in place of the one, with an earlier and less thorough way of following them up, moved 102 barriers by 4 kJ/mol (6%) on average, 13 of them by over 10, and by at most 26. Converging and vibrating the structures again in a triple-zeta basis on every atom moved 21 smaller cases' barriers by 1.2 kJ/mol (1.4%) on average, and by at most 4. The forces leave out the grid's response. Adding it, on a finer grid, moved 34 structures' free energies by 0.3 kJ/mol on average (0.4% of a typical barrier), and by at most 3.", "separate_reactants": {"about": "The zero of every level is the cluster alone at 1 mol/L, and the etchant together with its waters at 1 mol/L, each in the continuum.", "cluster": {"centre": "Si2", "centre's_charge": 1.95, "centre's_neighbours": [{"atoms": "Si2–N5", "group": "N(Si)(Si), which leaves", "length_ang": 1.698, "bond_order": 0.79, "charge": -1.35, "hydrogen_bonds_accepted": 0}, {"atoms": "Si2–N1", "group": "NH₂", "length_ang": 1.677, "bond_order": 0.87, "charge": -1.05, "hydrogen_bonds_accepted": 0, "angle_from_the_leaving_atom": 112}, {"atoms": "Si2–F3", "group": "F", "length_ang": 1.615, "bond_order": 0.62, "charge": -0.58, "hydrogen_bonds_accepted": 0, "angle_from_the_leaving_atom": 108}, {"atoms": "Si2–F4", "group": "F", "length_ang": 1.611, "bond_order": 0.63, "charge": -0.58, "hydrogen_bonds_accepted": 0, "angle_from_the_leaving_atom": 113}], "highest_filled_eV": -10.214, "lowest_empty_eV": 0.811}, "etchant_with_its_waters": {"molecules": "HF + 3 H₂O", "highest_filled_eV": -11.694}}, "mechanism": "associative: the centre takes a new group, and the bond breaks afterwards", "lowest_path_found": [{"point": "the reactants' complex", "molecules": "Si₃H₈N₂F₂ + HF + 3 H₂O", "free_energy_at_25_C_kJ_per_mol": {"ωB97M-V": 29.6, "PBE0-D3(BJ)": 24.5, "r²SCAN-D4": 26.8, "LC-ωPBE-D3(BJ)": 28.1, "ωB97M-V in C-PCM": 32.6}, "energy_without_thermal_terms_by_ωB97M-V_kJ_per_mol": -24.0, "centre": "Si2", "centre's_charge": 1.96, "centre's_neighbours": [{"atoms": "Si2–N5", "group": "N(Si)(Si), which leaves", "length_ang": 1.696, "bond_order": 0.8, "charge": -1.35, "hydrogen_bonds_accepted": 0}, {"atoms": "Si2–N1", "group": "NH₂", "length_ang": 1.692, "bond_order": 0.83, "charge": -1.04, "hydrogen_bonds_accepted": 1, "angle_from_the_leaving_atom": 115}, {"atoms": "Si2–F3", "group": "F", "length_ang": 1.615, "bond_order": 0.62, "charge": -0.57, "hydrogen_bonds_accepted": 0, "angle_from_the_leaving_atom": 106}, {"atoms": "Si2–F4", "group": "F", "length_ang": 1.607, "bond_order": 0.64, "charge": -0.58, "hydrogen_bonds_accepted": 0, "angle_from_the_leaving_atom": 112}]}, {"point": "saddle 1", "what": "Between the two ends of its descents, Si2–F8 forms, H20 moves from F8 to O11, H21 moves from O9 to N1, H24 moves from O10 to O9 and H26 moves from O11 to O10.", "unstable_mode_per_cm": "161i", "that_mode_mostly_changes": ["Si2–F8", "O11–H20", "F8–H20"], "free_energy_at_25_C_kJ_per_mol": {"ωB97M-V": 38.0, "PBE0-D3(BJ)": 39.7, "r²SCAN-D4": 30.8, "LC-ωPBE-D3(BJ)": 40.9, "ωB97M-V in C-PCM": 42.1}, "energy_without_thermal_terms_by_ωB97M-V_kJ_per_mol": -18.8, "centre": "Si2", "centre's_charge": 1.93, "centre's_neighbours": [{"atoms": "Si2–N5", "group": "N(Si)(Si), which leaves", "length_ang": 1.708, "bond_order": 0.77, "charge": -1.34, "hydrogen_bonds_accepted": 0}, {"atoms": "Si2–N1", "group": "NH₂", "length_ang": 1.707, "bond_order": 0.8, "charge": -1.02, "hydrogen_bonds_accepted": 1, "angle_from_the_leaving_atom": 125}, {"atoms": "Si2–F3", "group": "F", "length_ang": 1.638, "bond_order": 0.58, "charge": -0.6, "hydrogen_bonds_accepted": 0, "angle_from_the_leaving_atom": 102}, {"atoms": "Si2–F4", "group": "F", "length_ang": 1.612, "bond_order": 0.63, "charge": -0.58, "hydrogen_bonds_accepted": 0, "angle_from_the_leaving_atom": 112}, {"atoms": "Si2–F8", "group": "F", "length_ang": 2.371, "bond_order": 0.14, "charge": -0.57, "hydrogen_bonds_accepted": 1, "angle_from_the_leaving_atom": 82}], "other_changing_bonds": [{"atoms": "F8–H20", "length_ang": 1.131, "bond_order": 0.41}, {"atoms": "O11–H20", "length_ang": 1.215, "bond_order": 0.41}]}, {"point": "intermediate 1", "what": "an adduct", "molecules": "Si₃H₉N₂F₃ + 3 H₂O", "free_energy_at_25_C_kJ_per_mol": {"ωB97M-V": -34.8, "PBE0-D3(BJ)": -31.0, "r²SCAN-D4": -36.0, "LC-ωPBE-D3(BJ)": -33.7, "ωB97M-V in C-PCM": -27.0}, "energy_without_thermal_terms_by_ωB97M-V_kJ_per_mol": -105.5, "centre": "Si2", "centre's_charge": 1.95, "centre's_neighbours": [{"atoms": "Si2–N5", "group": "N(Si)(Si), which leaves", "length_ang": 1.727, "bond_order": 0.77, "charge": -1.33, "hydrogen_bonds_accepted": 0}, {"atoms": "Si2–N1", "group": "NH₃", "length_ang": 1.853, "bond_order": 0.54, "charge": -0.79, "hydrogen_bonds_accepted": 0, "angle_from_the_leaving_atom": 123}, {"atoms": "Si2–F3", "group": "F", "length_ang": 1.629, "bond_order": 0.62, "charge": -0.58, "hydrogen_bonds_accepted": 0, "angle_from_the_leaving_atom": 123}, {"atoms": "Si2–F4", "group": "F", "length_ang": 1.695, "bond_order": 0.5, "charge": -0.62, "hydrogen_bonds_accepted": 0, "angle_from_the_leaving_atom": 93}, {"atoms": "Si2–F8", "group": "F", "length_ang": 1.718, "bond_order": 0.47, "charge": -0.6, "hydrogen_bonds_accepted": 1, "angle_from_the_leaving_atom": 92}]}, {"point": "saddle 2", "what": "Between the two ends of its descents, Si2–O11 forms.", "unstable_mode_per_cm": "83i", "that_mode_mostly_changes": ["Si2–O11"], "free_energy_at_25_C_kJ_per_mol": {"ωB97M-V": -25.6, "PBE0-D3(BJ)": -15.6, "r²SCAN-D4": -25.3, "LC-ωPBE-D3(BJ)": -20.9, "ωB97M-V in C-PCM": -23.3}, "energy_without_thermal_terms_by_ωB97M-V_kJ_per_mol": -91.1, "centre": "Si2", "centre's_charge": 1.94, "centre's_neighbours": [{"atoms": "Si2–N5", "group": "N(Si)(Si), which leaves", "length_ang": 1.73, "bond_order": 0.72, "charge": -1.34, "hydrogen_bonds_accepted": 0}, {"atoms": "Si2–N1", "group": "NH₃", "length_ang": 1.891, "bond_order": 0.5, "charge": -0.77, "hydrogen_bonds_accepted": 0, "angle_from_the_leaving_atom": 107}, {"atoms": "Si2–F3", "group": "F", "length_ang": 1.674, "bond_order": 0.54, "charge": -0.61, "hydrogen_bonds_accepted": 0, "angle_from_the_leaving_atom": 100}, {"atoms": "Si2–F4", "group": "F", "length_ang": 1.696, "bond_order": 0.5, "charge": -0.59, "hydrogen_bonds_accepted": 1, "angle_from_the_leaving_atom": 98}, {"atoms": "Si2–F8", "group": "F", "length_ang": 1.647, "bond_order": 0.6, "charge": -0.59, "hydrogen_bonds_accepted": 0, "angle_from_the_leaving_atom": 111}, {"atoms": "Si2–O11", "group": "OH₂", "length_ang": 2.931, "bond_order": 0.07, "charge": -0.8, "hydrogen_bonds_accepted": 1, "angle_from_the_leaving_atom": 174}]}, {"point": "intermediate 2", "what": "an adduct", "molecules": "Si₃H₁₁N₂OF₃ + 2 H₂O", "free_energy_at_25_C_kJ_per_mol": {"ωB97M-V": -46.6, "PBE0-D3(BJ)": -35.0, "r²SCAN-D4": -49.3, "LC-ωPBE-D3(BJ)": -42.8, "ωB97M-V in C-PCM": -41.6}, "energy_without_thermal_terms_by_ωB97M-V_kJ_per_mol": -123.0, "centre": "Si2", "centre's_charge": 1.89, "centre's_neighbours": [{"atoms": "Si2–N5", "group": "N(Si)(Si), which leaves", "length_ang": 1.796, "bond_order": 0.63, "charge": -1.33, "hydrogen_bonds_accepted": 0}, {"atoms": "Si2–N1", "group": "NH₃", "length_ang": 1.95, "bond_order": 0.44, "charge": -0.76, "hydrogen_bonds_accepted": 0, "angle_from_the_leaving_atom": 92}, {"atoms": "Si2–F3", "group": "F", "length_ang": 1.683, "bond_order": 0.51, "charge": -0.62, "hydrogen_bonds_accepted": 0, "angle_from_the_leaving_atom": 95}, {"atoms": "Si2–F4", "group": "F", "length_ang": 1.705, "bond_order": 0.51, "charge": -0.6, "hydrogen_bonds_accepted": 1, "angle_from_the_leaving_atom": 96}, {"atoms": "Si2–F8", "group": "F", "length_ang": 1.688, "bond_order": 0.51, "charge": -0.62, "hydrogen_bonds_accepted": 0, "angle_from_the_leaving_atom": 95}, {"atoms": "Si2–O11", "group": "OH₂", "length_ang": 1.936, "bond_order": 0.39, "charge": -0.69, "hydrogen_bonds_accepted": 0, "angle_from_the_leaving_atom": 177}]}, {"point": "saddle 3", "what": "Between the two ends of its descents, H21 moves from O10 to N5, H22 moves from O9 to O10 and H26 moves from O11 to O9.", "unstable_mode_per_cm": "490i", "that_mode_mostly_changes": ["O9–H22", "O10–H22"], "free_energy_at_25_C_kJ_per_mol": {"ωB97M-V": -9.8, "PBE0-D3(BJ)": -7.0, "r²SCAN-D4": -26.5, "LC-ωPBE-D3(BJ)": -12.1, "ωB97M-V in C-PCM": -2.5}, "energy_without_thermal_terms_by_ωB97M-V_kJ_per_mol": -81.1, "centre": "Si2", "centre's_charge": 1.88, "centre's_neighbours": [{"atoms": "Si2–N5", "group": "N(Si)(Si), which leaves", "length_ang": 1.879, "bond_order": 0.55, "charge": -1.28, "hydrogen_bonds_accepted": 1}, {"atoms": "Si2–N1", "group": "NH₃", "length_ang": 1.975, "bond_order": 0.43, "charge": -0.75, "hydrogen_bonds_accepted": 0, "angle_from_the_leaving_atom": 175}, {"atoms": "Si2–F3", "group": "F", "length_ang": 1.718, "bond_order": 0.48, "charge": -0.63, "hydrogen_bonds_accepted": 0, "angle_from_the_leaving_atom": 91}, {"atoms": "Si2–F4", "group": "F", "length_ang": 1.696, "bond_order": 0.5, "charge": -0.65, "hydrogen_bonds_accepted": 0, "angle_from_the_leaving_atom": 93}, {"atoms": "Si2–F8", "group": "F", "length_ang": 1.714, "bond_order": 0.48, "charge": -0.64, "hydrogen_bonds_accepted": 0, "angle_from_the_leaving_atom": 93}, {"atoms": "Si2–O11", "group": "OH", "length_ang": 1.762, "bond_order": 0.55, "charge": -0.87, "hydrogen_bonds_accepted": 1, "angle_from_the_leaving_atom": 96}], "other_changing_bonds": [{"atoms": "N5–H21", "length_ang": 1.632, "bond_order": 0.19}, {"atoms": "O9–H22", "length_ang": 1.268, "bond_order": 0.37}, {"atoms": "O9–H26", "length_ang": 1.031, "bond_order": 0.65}, {"atoms": "O10–H21", "length_ang": 1.046, "bond_order": 0.64}, {"atoms": "O10–H22", "length_ang": 1.157, "bond_order": 0.47}, {"atoms": "O11–H26", "length_ang": 1.522, "bond_order": 0.19}]}, {"point": "intermediate 3", "what": "an adduct", "molecules": "Si₃H₁₁N₂OF₃ + 2 H₂O", "free_energy_at_25_C_kJ_per_mol": {"ωB97M-V": -62.1, "PBE0-D3(BJ)": -49.5, "r²SCAN-D4": -63.3, "LC-ωPBE-D3(BJ)": -60.5, "ωB97M-V in C-PCM": -59.9}, "energy_without_thermal_terms_by_ωB97M-V_kJ_per_mol": -138.7, "centre": "Si2", "centre's_charge": 1.91, "centre's_neighbours": [{"atoms": "Si2–N5", "group": "NH(Si)(Si), which leaves", "length_ang": 1.976, "bond_order": 0.44, "charge": -1.09, "hydrogen_bonds_accepted": 0}, {"atoms": "Si2–N1", "group": "NH₃", "length_ang": 1.936, "bond_order": 0.46, "charge": -0.76, "hydrogen_bonds_accepted": 0, "angle_from_the_leaving_atom": 175}, {"atoms": "Si2–F3", "group": "F", "length_ang": 1.703, "bond_order": 0.49, "charge": -0.63, "hydrogen_bonds_accepted": 0, "angle_from_the_leaving_atom": 90}, {"atoms": "Si2–F4", "group": "F", "length_ang": 1.683, "bond_order": 0.51, "charge": -0.64, "hydrogen_bonds_accepted": 0, "angle_from_the_leaving_atom": 90}, {"atoms": "Si2–F8", "group": "F", "length_ang": 1.706, "bond_order": 0.49, "charge": -0.62, "hydrogen_bonds_accepted": 0, "angle_from_the_leaving_atom": 88}, {"atoms": "Si2–O11", "group": "OH", "length_ang": 1.728, "bond_order": 0.59, "charge": -0.89, "hydrogen_bonds_accepted": 1, "angle_from_the_leaving_atom": 93}], "imaginary_modes_counted_as_real_per_cm": ["76i"]}, {"point": "saddle 4", "what": "Between the two ends of its descents, Si2–N5 breaks.", "unstable_mode_per_cm": "73i", "that_mode_mostly_changes": ["Si2–N5"], "free_energy_at_25_C_kJ_per_mol": {"ωB97M-V": -43.7, "PBE0-D3(BJ)": -33.3, "r²SCAN-D4": -44.4, "LC-ωPBE-D3(BJ)": -39.6, "ωB97M-V in C-PCM": -39.3}, "energy_without_thermal_terms_by_ωB97M-V_kJ_per_mol": -117.4, "centre": "Si2", "centre's_charge": 1.97, "centre's_neighbours": [{"atoms": "Si2–N5", "group": "NH(Si)(Si), which leaves", "length_ang": 2.613, "bond_order": 0.14, "charge": -1.16, "hydrogen_bonds_accepted": 0}, {"atoms": "Si2–N1", "group": "NH₃", "length_ang": 1.905, "bond_order": 0.49, "charge": -0.77, "hydrogen_bonds_accepted": 0, "angle_from_the_leaving_atom": 87}, {"atoms": "Si2–F3", "group": "F", "length_ang": 1.67, "bond_order": 0.56, "charge": -0.62, "hydrogen_bonds_accepted": 0, "angle_from_the_leaving_atom": 81}, {"atoms": "Si2–F4", "group": "F", "length_ang": 1.664, "bond_order": 0.55, "charge": -0.6, "hydrogen_bonds_accepted": 0, "angle_from_the_leaving_atom": 78}, {"atoms": "Si2–F8", "group": "F", "length_ang": 1.642, "bond_order": 0.58, "charge": -0.61, "hydrogen_bonds_accepted": 0, "angle_from_the_leaving_atom": 175}, {"atoms": "Si2–O11", "group": "OH", "length_ang": 1.692, "bond_order": 0.65, "charge": -0.88, "hydrogen_bonds_accepted": 1, "angle_from_the_leaving_atom": 82}]}, {"point": "the products' complex", "molecules": "SiH₄NOF₃ + Si₂H₇N + 2 H₂O", "free_energy_at_25_C_kJ_per_mol": {"ωB97M-V": -71.2, "PBE0-D3(BJ)": -67.9, "r²SCAN-D4": -77.5, "LC-ωPBE-D3(BJ)": -68.4, "ωB97M-V in C-PCM": -68.5}, "energy_without_thermal_terms_by_ωB97M-V_kJ_per_mol": -135.9, "centre": "Si2", "centre's_charge": 2.02, "centre's_neighbours": [{"atoms": "Si2–N5", "group": "NH(Si)(Si), which leaves", "length_ang": 3.942, "bond_order": 0, "charge": -1.17, "hydrogen_bonds_accepted": 1}, {"atoms": "Si2–N1", "group": "NH₃", "length_ang": 1.926, "bond_order": 0.46, "charge": -0.78, "hydrogen_bonds_accepted": 0}, {"atoms": "Si2–F3", "group": "F", "length_ang": 1.676, "bond_order": 0.55, "charge": -0.63, "hydrogen_bonds_accepted": 0}, {"atoms": "Si2–F4", "group": "F", "length_ang": 1.634, "bond_order": 0.59, "charge": -0.6, "hydrogen_bonds_accepted": 0}, {"atoms": "Si2–F8", "group": "F", "length_ang": 1.634, "bond_order": 0.59, "charge": -0.6, "hydrogen_bonds_accepted": 0}, {"atoms": "Si2–O11", "group": "OH", "length_ang": 1.647, "bond_order": 0.73, "charge": -0.89, "hydrogen_bonds_accepted": 1}], "imaginary_modes_counted_as_real_per_cm": ["12i"]}], "barrier": {"at_25_C_kJ_per_mol": {"ωB97M-V": 38.0, "PBE0-D3(BJ)": 39.7, "r²SCAN-D4": 30.8, "LC-ωPBE-D3(BJ)": 40.9, "ωB97M-V in C-PCM": 42.1}, "range_over_the_methods_kJ_per_mol": 11.3, "that_range_as_percent_of_ωB97M-V's_barrier": 30, "by_ωB97M-V_it_runs": "from the separate reactants to saddle 1", "its_parts_by_ωB97M-V_kJ_per_mol": {"energy_in_a_vacuum": -26.9, "the_continuum": 8.1, "zero_point_energy": 4.0, "thermal_enthalpy": -1.7, "minus_T_times_entropy": 54.5}, "the_same_rise_by_the_structures'_B3LYP-D4_kJ_per_mol": 41.8}, "rates": [{"celsius": 25, "barrier_by_ωB97M-V_kJ_per_mol": 38.0, "log10_of_the_rate_per_second_with_1_mol_per_L_of_etchant": {"ωB97M-V": 6.1, "PBE0-D3(BJ)": 5.8, "r²SCAN-D4": 7.4, "LC-ωPBE-D3(BJ)": 5.6, "ωB97M-V in C-PCM": 5.4}, "log10_of_the_dilute_rate_constant_from_the_separate_reactants_by_ωB97M-V_L_per_mol_s": 6.1}, {"celsius": 80, "barrier_by_ωB97M-V_kJ_per_mol": 48.6, "log10_of_the_rate_per_second_with_1_mol_per_L_of_etchant": {"ωB97M-V": 5.7, "PBE0-D3(BJ)": 5.4, "r²SCAN-D4": 6.7, "LC-ωPBE-D3(BJ)": 5.2, "ωB97M-V in C-PCM": 5.1}}], "another_path": {"mechanism": "associative: the centre takes a new group, and the bond breaks afterwards", "points": ["the reactants' complex", {"point": "saddle 5", "what": "Between the two ends of its descents, Si2–O11 forms and H24 moves from F8 to N1.", "unstable_mode_per_cm": "74i", "that_mode_mostly_changes": ["Si2–O11"], "free_energy_at_25_C_kJ_per_mol": {"ωB97M-V": 38.1, "PBE0-D3(BJ)": 39.2, "r²SCAN-D4": 35.6, "LC-ωPBE-D3(BJ)": 39.4, "ωB97M-V in C-PCM": 39.2}, "energy_without_thermal_terms_by_ωB97M-V_kJ_per_mol": -20.4, "centre": "Si2", "centre's_charge": 1.95, "centre's_neighbours": [{"atoms": "Si2–N5", "group": "N(Si)(Si), which leaves", "length_ang": 1.695, "bond_order": 0.81, "charge": -1.34, "hydrogen_bonds_accepted": 0}, {"atoms": "Si2–N1", "group": "NH₂", "length_ang": 1.74, "bond_order": 0.72, "charge": -0.95, "hydrogen_bonds_accepted": 1, "angle_from_the_leaving_atom": 119}, {"atoms": "Si2–F3", "group": "F", "length_ang": 1.626, "bond_order": 0.6, "charge": -0.59, "hydrogen_bonds_accepted": 0, "angle_from_the_leaving_atom": 105}, {"atoms": "Si2–F4", "group": "F", "length_ang": 1.604, "bond_order": 0.65, "charge": -0.57, "hydrogen_bonds_accepted": 0, "angle_from_the_leaving_atom": 114}, {"atoms": "Si2–O11", "group": "OH₂", "length_ang": 2.53, "bond_order": 0.12, "charge": -0.76, "hydrogen_bonds_accepted": 0, "angle_from_the_leaving_atom": 82}], "other_changing_bonds": [{"atoms": "N1–H24", "length_ang": 1.425, "bond_order": 0.31}, {"atoms": "F8–H24", "length_ang": 1.055, "bond_order": 0.5}]}, {"point": "intermediate 4", "what": "an adduct", "molecules": "Si₃H₁₁N₂OF₂⁺ + F⁻ + 2 H₂O", "free_energy_at_25_C_kJ_per_mol": {"ωB97M-V": 29.9, "PBE0-D3(BJ)": 26.7, "r²SCAN-D4": 20.6, "LC-ωPBE-D3(BJ)": 23.2, "ωB97M-V in C-PCM": 35.4}, "energy_without_thermal_terms_by_ωB97M-V_kJ_per_mol": -37.9, "centre": "Si2", "centre's_charge": 1.92, "centre's_neighbours": [{"atoms": "Si2–N5", "group": "N(Si)(Si), which leaves", "length_ang": 1.72, "bond_order": 0.78, "charge": -1.33, "hydrogen_bonds_accepted": 0}, {"atoms": "Si2–N1", "group": "NH₃", "length_ang": 1.834, "bond_order": 0.58, "charge": -0.82, "hydrogen_bonds_accepted": 0, "angle_from_the_leaving_atom": 121}, {"atoms": "Si2–F3", "group": "F", "length_ang": 1.687, "bond_order": 0.52, "charge": -0.62, "hydrogen_bonds_accepted": 0, "angle_from_the_leaving_atom": 94}, {"atoms": "Si2–F4", "group": "F", "length_ang": 1.627, "bond_order": 0.62, "charge": -0.58, "hydrogen_bonds_accepted": 0, "angle_from_the_leaving_atom": 123}, {"atoms": "Si2–O11", "group": "OH₂", "length_ang": 1.85, "bond_order": 0.44, "charge": -0.73, "hydrogen_bonds_accepted": 0, "angle_from_the_leaving_atom": 91}]}, {"point": "saddle 6", "what": "Between the two ends of its descents, H22 moves from O11 to O9 and H25 moves from O9 to F8.", "unstable_mode_per_cm": "645i", "that_mode_mostly_changes": ["O9–H22", "O11–H22"], "free_energy_at_25_C_kJ_per_mol": {"ωB97M-V": 25.3, "PBE0-D3(BJ)": 19.3, "r²SCAN-D4": 11.7, "LC-ωPBE-D3(BJ)": 16.6, "ωB97M-V in C-PCM": 30.0}, "energy_without_thermal_terms_by_ωB97M-V_kJ_per_mol": -33.4, "note": "By ωB97M-V, with the thermal terms, it lies under a neighbouring minimum, and so is no barrier from that side.", "centre": "Si2", "centre's_charge": 1.92, "centre's_neighbours": [{"atoms": "Si2–N5", "group": "N(Si)(Si), which leaves", "length_ang": 1.726, "bond_order": 0.77, "charge": -1.33, "hydrogen_bonds_accepted": 0}, {"atoms": "Si2–N1", "group": "NH₃", "length_ang": 1.854, "bond_order": 0.55, "charge": -0.81, "hydrogen_bonds_accepted": 0, "angle_from_the_leaving_atom": 119}, {"atoms": "Si2–F3", "group": "F", "length_ang": 1.701, "bond_order": 0.51, "charge": -0.62, "hydrogen_bonds_accepted": 0, "angle_from_the_leaving_atom": 93}, {"atoms": "Si2–F4", "group": "F", "length_ang": 1.635, "bond_order": 0.62, "charge": -0.58, "hydrogen_bonds_accepted": 0, "angle_from_the_leaving_atom": 125}, {"atoms": "Si2–O11", "group": "OH₂", "length_ang": 1.79, "bond_order": 0.5, "charge": -0.78, "hydrogen_bonds_accepted": 0, "angle_from_the_leaving_atom": 92}], "other_changing_bonds": [{"atoms": "F8–H25", "length_ang": 1.372, "bond_order": 0.24}, {"atoms": "O9–H22", "length_ang": 1.239, "bond_order": 0.39}, {"atoms": "O9–H25", "length_ang": 1.056, "bond_order": 0.6}, {"atoms": "O11–H22", "length_ang": 1.18, "bond_order": 0.45}], "other_imaginary_modes_counted_as_real_per_cm": ["25i"]}, {"point": "intermediate 5", "what": "an adduct", "molecules": "Si₃H₁₀N₂OF₂ + HF + 2 H₂O", "free_energy_at_25_C_kJ_per_mol": {"ωB97M-V": -16.0, "PBE0-D3(BJ)": -15.5, "r²SCAN-D4": -21.5, "LC-ωPBE-D3(BJ)": -18.2, "ωB97M-V in C-PCM": -14.8}, "energy_without_thermal_terms_by_ωB97M-V_kJ_per_mol": -83.9, "centre": "Si2", "centre's_charge": 1.91, "centre's_neighbours": [{"atoms": "Si2–N5", "group": "N(Si)(Si), which leaves", "length_ang": 1.735, "bond_order": 0.75, "charge": -1.32, "hydrogen_bonds_accepted": 0}, {"atoms": "Si2–N1", "group": "NH₃", "length_ang": 1.87, "bond_order": 0.52, "charge": -0.79, "hydrogen_bonds_accepted": 0, "angle_from_the_leaving_atom": 117}, {"atoms": "Si2–F3", "group": "F", "length_ang": 1.713, "bond_order": 0.48, "charge": -0.63, "hydrogen_bonds_accepted": 0, "angle_from_the_leaving_atom": 93}, {"atoms": "Si2–F4", "group": "F", "length_ang": 1.7, "bond_order": 0.49, "charge": -0.63, "hydrogen_bonds_accepted": 0, "angle_from_the_leaving_atom": 93}, {"atoms": "Si2–O11", "group": "OH", "length_ang": 1.671, "bond_order": 0.72, "charge": -0.86, "hydrogen_bonds_accepted": 1, "angle_from_the_leaving_atom": 125}]}, {"point": "saddle 7", "what": "Between the two ends of its descents, Si2–F8 forms, H20 moves from O9 to O11, H22 moves from O10 to O9 and H23 moves from F8 to O10.", "unstable_mode_per_cm": "175i", "that_mode_mostly_changes": ["Si2–F8", "O10–H23", "F8–H23"], "free_energy_at_25_C_kJ_per_mol": {"ωB97M-V": 10.6, "PBE0-D3(BJ)": 17.1, "r²SCAN-D4": 2.1, "LC-ωPBE-D3(BJ)": 11.6, "ωB97M-V in C-PCM": 16.2}, "energy_without_thermal_terms_by_ωB97M-V_kJ_per_mol": -58.9, "centre": "Si2", "centre's_charge": 1.88, "centre's_neighbours": [{"atoms": "Si2–N5", "group": "N(Si)(Si), which leaves", "length_ang": 1.771, "bond_order": 0.65, "charge": -1.34, "hydrogen_bonds_accepted": 0}, {"atoms": "Si2–N1", "group": "NH₃", "length_ang": 1.947, "bond_order": 0.46, "charge": -0.76, "hydrogen_bonds_accepted": 0, "angle_from_the_leaving_atom": 97}, {"atoms": "Si2–F3", "group": "F", "length_ang": 1.682, "bond_order": 0.53, "charge": -0.61, "hydrogen_bonds_accepted": 0, "angle_from_the_leaving_atom": 97}, {"atoms": "Si2–F4", "group": "F", "length_ang": 1.67, "bond_order": 0.55, "charge": -0.62, "hydrogen_bonds_accepted": 0, "angle_from_the_leaving_atom": 102}, {"atoms": "Si2–F8", "group": "FH", "length_ang": 2.249, "bond_order": 0.2, "charge": -0.56, "hydrogen_bonds_accepted": 0, "angle_from_the_leaving_atom": 174}, {"atoms": "Si2–O11", "group": "OH", "length_ang": 1.713, "bond_order": 0.62, "charge": -0.86, "hydrogen_bonds_accepted": 1, "angle_from_the_leaving_atom": 100}], "other_changing_bonds": [{"atoms": "F8–H23", "length_ang": 1.119, "bond_order": 0.43}, {"atoms": "O10–H23", "length_ang": 1.234, "bond_order": 0.39}]}, "intermediate 2", "saddle 3", "intermediate 3", "saddle 4", "the products' complex"], "barrier_at_25_C_kJ_per_mol": {"ωB97M-V": 38.1, "PBE0-D3(BJ)": 39.2, "r²SCAN-D4": 35.6, "LC-ωPBE-D3(BJ)": 39.4, "ωB97M-V in C-PCM": 39.2}}, "ways_into_side_wells": [{"from": "intermediate 2", "to": "an adduct", "point": "saddle 8", "what": "Between the two ends of its descents, H21 moves from O9 to O10 and H22 moves from O11 to O9.", "unstable_mode_per_cm": "242i", "that_mode_mostly_changes": ["O11–H22"], "free_energy_at_25_C_kJ_per_mol": {"ωB97M-V": -0.8, "PBE0-D3(BJ)": 10.6, "r²SCAN-D4": -7.3, "LC-ωPBE-D3(BJ)": 2.6, "ωB97M-V in C-PCM": 16.0}, "energy_without_thermal_terms_by_ωB97M-V_kJ_per_mol": -77.4, "centre": "Si2", "centre's_charge": 1.86, "centre's_neighbours": [{"atoms": "Si2–N5", "group": "N(Si)(Si), which leaves", "length_ang": 1.828, "bond_order": 0.59, "charge": -1.33, "hydrogen_bonds_accepted": 0}, {"atoms": "Si2–N1", "group": "NH₃", "length_ang": 1.976, "bond_order": 0.43, "charge": -0.75, "hydrogen_bonds_accepted": 0, "angle_from_the_leaving_atom": 91}, {"atoms": "Si2–F3", "group": "F", "length_ang": 1.783, "bond_order": 0.43, "charge": -0.59, "hydrogen_bonds_accepted": 1, "angle_from_the_leaving_atom": 175}, {"atoms": "Si2–F4", "group": "F", "length_ang": 1.708, "bond_order": 0.49, "charge": -0.63, "hydrogen_bonds_accepted": 0, "angle_from_the_leaving_atom": 93}, {"atoms": "Si2–F8", "group": "F", "length_ang": 1.728, "bond_order": 0.46, "charge": -0.62, "hydrogen_bonds_accepted": 1, "angle_from_the_leaving_atom": 92}, {"atoms": "Si2–O11", "group": "OH", "length_ang": 1.73, "bond_order": 0.62, "charge": -0.94, "hydrogen_bonds_accepted": 0, "angle_from_the_leaving_atom": 97}], "other_changing_bonds": [{"atoms": "O9–H21", "length_ang": 1.427, "bond_order": 0.25}, {"atoms": "O10–H21", "length_ang": 1.067, "bond_order": 0.58}, {"atoms": "O11–H22", "length_ang": 2.241, "bond_order": 0}]}], "net_reaction": {"about": "That bond's reaction with the neutral reagent, between separate molecules in the continuum with no explicit water, each at 1 mol/L but for water, which is pure. Against eight measured equilibria, ωB97M-V's net reactions are 28 kJ/mol (109%) too favourable for the four in which HF replaces a borate's OH, and 6 (47%) off on average for the rest. Against the NBS tables (Wagman et al., J. Phys. Chem. Ref. Data 11, Suppl. 2, 1982), ωB97M-V in SMD hydrates a lone HF 14 kJ/mol (43%) too weakly, and a water 4 kJ/mol (16%) too strongly, which by itself makes the side with HF too high.", "smiles": "F + N[Si](F)(F)N([SiH3])[SiH3] >> N[Si](F)(F)F + [SiH3]N[SiH3]", "free_energy_at_25_C_kJ_per_mol": {"ωB97M-V": -66.1, "PBE0-D3(BJ)": -62.6, "r²SCAN-D4": -72.3, "LC-ωPBE-D3(BJ)": -59.6, "CCSD(T)": -68.0, "ωB97M-V in C-PCM": -67.3}, "energy_without_thermal_terms_by_ωB97M-V_kJ_per_mol": -51.6}, "other_saddles_or_held_points": {"about": "These are the structures' own B3LYP-D4 energies, with no thermal terms, above the reactants' complex. None is on the paths above.", "list": [{"between": ["intermediate 1", "an adduct"], "is_a_saddle": true, "energy_kJ_per_mol": -19.0, "changing_bonds_ang": ["N–H 1.66", "O–H 1.14", "O–H 1.28", "O–H 1.03"]}, {"between": ["intermediate 3", "an adduct"], "is_a_saddle": true, "energy_kJ_per_mol": -15.7, "changing_bonds_ang": ["N–H 1.87", "O–H 1.24", "O–H 1.19"]}, {"between": ["the reactants' complex", "an adduct"], "is_a_saddle": false, "energy_kJ_per_mol": 10.2, "changing_bonds_ang": ["Si–F 2.36"]}]}, "starts_in_the_search": 9927, "series": ["Si–N(SiH₃)₂, with NH₂ or F on the centre, in which what changes is the number of F groups on the centre", "Si(NH₂)F₂–N(SiH₃)₂ with each etchant"], "structures_ang": {"the separate cluster": ["N 1.735 1.471 -0.707", "Si 0.326 1.342 0.193", "F 0.452 1.795 1.737", "F -0.692 2.445 -0.391", "N -0.315 -0.230 0.157", "Si -1.493 -0.810 1.329", "Si 0.149 -1.332 -1.137", "H 2.007 2.350 -1.144", "H 2.539 0.867 -0.544", "H -1.907 0.328 2.180", "H -2.674 -1.357 0.619", "H -0.908 -1.881 2.170", "H 1.595 -1.646 -1.083", "H -0.629 -2.575 -0.913", "H -0.184 -0.768 -2.466"], "the reactants' complex": ["N -0.703 -1.957 -0.451", "Si -0.410 -1.776 1.205", "F 0.583 -2.898 1.808", "F -1.803 -2.073 1.950", "N 0.252 -0.279 1.647", "Si 1.880 -0.157 2.312", "Si -0.674 1.214 1.529", "F 1.799 -1.163 -1.779", "O -2.419 -0.047 -1.753", "O 1.713 1.255 -1.755", "O -0.755 2.005 -2.412", "H 0.099 -1.766 -1.063", "H -1.184 -2.804 -0.758", "H 2.187 1.292 2.376", "H 2.853 -0.843 1.432", "H 1.954 -0.735 3.674", "H -0.789 1.838 2.870", "H -0.003 2.169 0.619", "H -2.019 0.873 1.017", "H 1.765 -0.146 -1.752", "H -1.868 -0.707 -1.265", "H -2.722 -0.513 -2.548", "H 1.911 1.606 -0.872", "H 0.782 1.560 -1.966", "H -1.045 2.774 -1.897", "H -1.385 1.277 -2.167"], "saddle 1": ["N 0.718 -1.343 1.042", "Si 0.000 -0.952 -0.457", "F 0.568 -2.197 -1.357", "F 0.730 0.271 -1.211", "N -1.676 -1.005 -0.780", "Si -2.709 0.408 -0.862", "Si -2.421 -2.561 -1.090", "F -0.656 0.895 0.877", "O 3.312 -0.173 1.161", "O 3.010 2.446 0.571", "O 0.466 2.938 0.610", "H 0.921 -2.331 1.195", "H 0.319 -0.927 1.881", "H -1.991 1.585 -1.397", "H -3.369 0.735 0.423", "H -3.789 0.058 -1.825", "H -3.841 -2.485 -0.668", "H -1.732 -3.607 -0.297", "H -2.375 -2.932 -2.525", "H -0.115 1.878 0.730", "H 2.420 -0.605 1.098", "H 3.856 -0.626 0.498", "H 3.497 2.946 1.244", "H 3.152 1.486 0.795", "H 0.235 3.331 -0.249", "H 1.471 2.769 0.592"], "intermediate 1": ["N -0.998 1.695 -0.895", "Si -1.385 0.818 0.691", "F -2.907 1.034 1.228", "F -0.878 2.228 1.481", "N -0.239 -0.172 1.520", "Si 1.016 0.579 2.488", "Si -0.372 -1.919 1.447", "F -1.928 -0.499 -0.271", "O 1.831 -1.180 -1.993", "O -0.826 -1.546 -2.612", "O 1.731 1.470 -1.380", "H -1.472 1.301 -1.715", "H -1.225 2.695 -0.853", "H 1.774 1.592 1.715", "H 1.969 -0.488 2.879", "H 0.498 1.202 3.730", "H -1.757 -2.373 1.712", "H 0.086 -2.481 0.154", "H 0.495 -2.475 2.514", "H -1.290 -1.188 -1.831", "H 1.842 0.499 -1.556", "H 1.995 -1.744 -1.222", "H 0.885 -1.346 -2.229", "H -1.108 -0.983 -3.350", "H 0.040 1.640 -1.091", "H 2.222 1.641 -0.562"], "saddle 2": ["N -0.441 1.903 -0.634", "Si 0.517 0.419 0.042", "F 1.892 1.234 -0.451", "F -0.986 -0.366 0.009", "N 0.641 0.651 1.752", "Si -0.574 -0.049 2.796", "Si 1.979 1.576 2.390", "F 1.217 -1.003 -0.406", "O -0.830 -2.248 -3.320", "O -1.612 -2.936 -0.770", "O 0.116 0.291 -2.858", "H -0.549 1.769 -1.650", "H 0.047 2.792 -0.489", "H -0.176 0.202 4.202", "H -0.689 -1.514 2.601", "H -1.910 0.560 2.577", "H 1.997 2.956 1.845", "H 1.823 1.662 3.861", "H 3.288 0.941 2.098", "H 0.998 0.316 -3.256", "H -1.142 -2.570 -2.439", "H -1.611 -2.278 -3.893", "H -1.355 -2.084 -0.367", "H -1.380 1.987 -0.231", "H -0.227 -0.616 -3.053", "H -1.033 -3.594 -0.355"], "intermediate 2": ["N -0.697 -0.309 -2.142", "Si -0.512 -0.011 -0.224", "F 1.025 0.605 -0.532", "F -0.430 0.483 1.406", "N 0.038 -1.698 0.054", "Si 1.734 -2.032 0.057", "Si -1.140 -2.920 0.384", "F -2.156 -0.358 -0.075", "O 0.355 3.743 0.220", "O 1.427 2.295 2.261", "O -1.111 1.784 -0.630", "H -1.393 -1.033 -2.344", "H 0.185 -0.627 -2.554", "H 2.375 -1.775 -1.262", "H 2.485 -1.250 1.075", "H 1.944 -3.470 0.368", "H -1.936 -2.658 1.613", "H -0.447 -4.220 0.582", "H -2.101 -3.106 -0.737", "H 1.200 2.599 3.154", "H 0.798 1.568 2.070", "H -0.524 2.558 -0.319", "H 0.833 3.334 0.987", "H -0.980 0.529 -2.658", "H -2.018 1.972 -0.338", "H 1.045 3.995 -0.414"], "saddle 3": ["N 1.576 1.632 -2.148", "Si 0.887 0.496 -0.687", "F 2.279 -0.460 -1.002", "F 0.017 -0.359 -1.866", "N 0.365 -0.681 0.682", "Si 1.118 -2.263 0.636", "Si 0.202 -0.004 2.286", "F 1.789 1.478 0.388", "O -2.876 0.744 -0.822", "O -2.133 -1.389 0.028", "O -0.492 1.581 -0.530", "H 1.673 1.106 -3.020", "H 0.956 2.423 -2.342", "H 2.547 -2.277 1.039", "H 0.401 -3.114 1.629", "H 0.963 -2.908 -0.687", "H -0.651 -0.913 3.100", "H -0.456 1.321 2.254", "H 1.499 0.123 3.003", "H -3.476 1.206 -0.215", "H -1.160 -1.125 0.308", "H -2.598 -0.402 -0.356", "H -2.602 -1.681 0.828", "H 2.498 2.019 -1.929", "H -0.377 2.266 0.141", "H -1.949 1.182 -0.717"], "intermediate 3": ["N 2.632 -0.817 1.457", "Si 1.002 -0.061 0.738", "F 1.818 1.399 0.416", "F 0.193 -1.499 1.068", "N -0.699 0.772 0.175", "Si -1.850 1.075 1.536", "Si -0.500 2.188 -0.926", "F 0.678 0.497 2.317", "O -0.080 -2.536 -2.096", "O -2.266 -1.045 -1.429", "O 1.343 -0.645 -0.852", "H 2.455 -1.380 2.295", "H 3.308 -0.095 1.725", "H -1.402 2.251 2.305", "H -2.002 -0.137 2.358", "H -3.148 1.393 0.893", "H 0.463 1.867 -1.993", "H -1.833 2.438 -1.523", "H -0.098 3.360 -0.127", "H 1.842 -0.034 -1.410", "H -1.184 0.047 -0.406", "H 0.138 -2.515 -3.040", "H -2.857 -1.569 -0.868", "H 3.101 -1.428 0.782", "H 0.506 -1.851 -1.673", "H -1.561 -1.675 -1.722"], "saddle 4": ["N -0.695 -0.849 -1.004", "Si 1.146 -0.978 -0.535", "F 2.747 -0.756 -0.112", "F 1.490 -0.463 -2.081", "N 1.127 1.623 -0.278", "Si 0.915 2.401 -1.845", "Si 0.184 2.088 1.133", "F 1.211 -2.593 -0.819", "O -2.375 -2.913 0.197", "O -1.679 -1.425 2.408", "O 0.643 -0.903 1.078", "H -0.833 -0.845 -2.019", "H 2.123 1.574 -0.041", "H 0.679 3.860 -1.675", "H 2.131 2.206 -2.659", "H -0.280 1.832 -2.510", "H -1.170 1.498 1.015", "H 0.869 1.638 2.361", "H 0.022 3.565 1.190", "H -2.220 -2.470 1.066", "H -2.199 -0.608 2.445", "H -1.966 -3.787 0.284", "H -0.839 -1.172 1.953", "H -1.156 -0.008 -0.644", "H 1.367 -0.867 1.720", "H -1.242 -1.649 -0.627"], "the products' complex": ["N 0.084 -2.334 1.893", "Si 0.302 -0.438 2.155", "F 0.476 1.200 2.462", "F 1.516 -0.796 3.189", "N 0.783 2.241 -0.697", "Si -0.916 2.575 -0.950", "Si 1.958 1.936 -1.956", "F -1.203 -0.436 2.791", "O -0.643 -1.501 -1.643", "O -2.230 -2.832 0.161", "O 0.567 -0.293 0.535", "H -0.740 -2.562 1.303", "H -0.043 -2.832 2.779", "H -1.169 3.966 -1.407", "H -1.642 2.352 0.321", "H -1.393 1.633 -1.990", "H 2.391 3.173 -2.656", "H 3.149 1.294 -1.351", "H 1.322 1.027 -2.938", "H 0.704 0.625 0.185", "H 1.175 2.759 0.097", "H -1.070 -0.778 -2.128", "H -2.345 -3.758 -0.100", "H 0.901 -2.754 1.438", "H -0.174 -1.060 -0.898", "H -1.763 -2.406 -0.597"], "saddle 5": ["N 0.556 -0.220 2.158", "Si -0.899 -0.841 1.434", "F -0.867 -2.355 2.024", "F -2.255 -0.294 2.093", "N -0.968 -1.040 -0.247", "Si -1.864 0.005 -1.344", "Si -0.212 -2.440 -1.003", "F 2.567 -0.591 0.754", "O 0.941 2.959 -0.535", "O 2.254 0.793 -1.571", "O -0.985 1.601 0.774", "H 0.545 0.795 2.286", "H 0.774 -0.656 3.059", "H -2.276 -0.902 -2.453", "H -3.091 0.544 -0.723", "H -1.041 1.071 -1.952", "H -1.194 -3.524 -1.246", "H 0.355 -2.009 -2.303", "H 0.871 -2.942 -0.131", "H -1.678 2.202 1.083", "H 1.667 0.298 -2.162", "H -0.293 2.157 0.330", "H 1.448 2.208 -0.938", "H 1.707 -0.446 1.348", "H 1.574 3.407 0.047", "H 2.365 0.219 -0.781"], "intermediate 4": ["N 0.368 -1.428 1.492", "Si 1.068 -0.590 0.019", "F 2.585 -0.623 0.754", "F 1.579 -1.569 -1.175", "N 1.027 1.125 -0.119", "Si 0.218 1.928 -1.449", "Si 1.963 2.096 1.002", "F -1.288 0.085 2.708", "O -1.244 -2.891 -2.045", "O -2.608 0.131 0.560", "O -0.606 -0.717 -0.759", "H -0.317 -0.772 2.047", "H -0.191 -2.254 1.247", "H 0.389 1.171 -2.710", "H -1.227 2.151 -1.203", "H 0.868 3.253 -1.608", "H 1.881 1.531 2.368", "H 1.362 3.453 1.018", "H 3.388 2.229 0.609", "H -1.445 -0.364 -0.261", "H -2.823 1.041 0.304", "H -0.856 -1.552 -1.274", "H -2.195 -2.942 -2.236", "H 1.090 -1.736 2.151", "H -0.813 -2.945 -2.914", "H -2.173 0.191 1.474"], "saddle 6": ["N 0.852 -0.303 1.871", "Si -0.641 -0.573 0.807", "F -0.834 -2.074 1.584", "F -2.071 -0.080 1.428", "N -0.444 -1.298 -0.747", "Si -0.905 -0.443 -2.203", "Si 0.105 -2.957 -0.861", "F 2.995 0.120 0.382", "O 1.712 1.906 -0.625", "O -1.838 3.117 1.095", "O -0.423 1.076 0.147", "H 0.779 0.560 2.425", "H 1.017 -1.070 2.531", "H -1.129 -1.468 -3.253", "H -2.170 0.302 -2.013", "H 0.140 0.488 -2.695", "H -0.973 -3.953 -0.645", "H 0.638 -3.153 -2.233", "H 1.206 -3.210 0.098", "H -0.964 1.825 0.532", "H -2.220 2.947 1.971", "H 0.598 1.503 -0.261", "H 1.756 1.864 -1.594", "H 1.743 -0.186 1.289", "H 2.355 1.158 -0.249", "H -1.284 3.904 1.218"], "intermediate 5": ["N -1.890 0.020 -0.279", "Si -0.141 -0.628 -0.138", "F -0.837 -2.150 0.229", "F 0.360 0.972 -0.416", "N 0.607 -1.220 -1.587", "Si 1.552 -0.121 -2.568", "Si 0.406 -2.901 -2.032", "F -2.500 1.369 2.121", "O -0.801 3.019 2.506", "O 1.482 1.679 2.607", "O 0.589 -0.563 1.364", "H -1.984 0.718 -1.025", "H -2.175 0.501 0.599", "H 0.732 0.965 -3.160", "H 2.129 -0.903 -3.689", "H 2.682 0.481 -1.820", "H -1.011 -3.258 -2.285", "H 1.150 -3.121 -3.298", "H 0.966 -3.833 -1.023", "H 2.183 2.075 2.067", "H -1.773 2.082 2.307", "H 0.092 2.561 2.566", "H -0.930 3.471 3.355", "H -2.581 -0.718 -0.452", "H 0.470 -1.347 1.919", "H 1.223 0.849 2.131"], "saddle 7": ["N -2.059 0.466 -0.414", "Si -0.267 0.392 0.345", "F -0.834 1.551 1.424", "F 0.999 0.053 1.379", "N 0.484 1.512 -0.803", "Si 0.511 3.207 -0.442", "Si 1.221 0.851 -2.225", "F -1.422 -0.901 1.778", "O 1.469 -3.020 0.696", "O -0.284 -2.786 2.607", "O 0.022 -1.088 -0.468", "H -2.708 -0.163 0.069", "H -2.449 1.410 -0.332", "H 1.206 3.513 0.836", "H -0.854 3.793 -0.363", "H 1.237 3.919 -1.523", "H 0.253 0.115 -3.081", "H 2.357 -0.061 -1.934", "H 1.759 1.972 -3.040", "H 1.000 -2.312 0.176", "H 0.159 -2.574 3.445", "H 0.446 -2.978 1.931", "H -0.875 -1.787 2.188", "H -2.088 0.225 -1.410", "H -0.678 -1.482 -1.004", "H 1.393 -3.827 0.165"], "saddle 8": ["N -0.389 1.107 -1.980", "Si -0.570 0.302 -0.185", "F -0.879 1.977 0.342", "F -2.237 0.176 -0.535", "N -0.219 -1.356 -0.868", "Si -1.532 -2.315 -1.441", "Si 1.414 -1.909 -0.902", "F 1.115 0.646 -0.006", "O 1.683 0.981 2.778", "O 0.141 2.897 2.437", "O -0.724 -0.169 1.472", "H -0.568 2.116 -1.978", "H -1.043 0.692 -2.648", "H -2.553 -2.615 -0.401", "H -2.245 -1.711 -2.601", "H -1.009 -3.628 -1.909", "H 1.443 -3.309 -1.409", "H 2.294 -1.120 -1.807", "H 2.063 -1.934 0.437", "H -0.334 2.565 1.597", "H 0.842 2.128 2.674", "H 1.354 0.482 2.000", "H -0.517 2.951 3.154", "H 0.551 0.972 -2.360", "H -0.689 -1.130 1.562", "H 2.607 1.204 2.576"]}, "run_times": ["search by a learned potential (OrbMol-v2) plus a model of solvation (26 atoms): 806 s on 32 vCPUs (AMD EPYC).", "convergence of saddles, with the descents to their ends, by B3LYP-D4 in C-PCM water, in PySCF, 13 runs (26 atoms): 232 to 1,082 s each on 8 vCPUs (AMD EPYC).", "relaxation of the lowest candidates by B3LYP-D4 in C-PCM water, in PySCF, 11 runs (26 atoms): 38 to 527 s each on 8 vCPUs (AMD EPYC, Intel Xeon).", "vibrations by B3LYP-D4 in C-PCM water, in PySCF, 16 runs (15 to 26 atoms): 190 to 1,154 s each on 16 vCPUs (AMD EPYC, Intel Xeon).", "def2-TZVPD single points in PySCF, in four functionals in SMD water, and in ωB97M-V also in C-PCM and a vacuum, 25 runs (2 to 26 atoms): 11 to 1,043 s each on 4 vCPUs (AMD EPYC, Intel Xeon).", "search by a learned potential (OrbMol-v2) plus a model of solvation, 4 runs (11 to 26 atoms): 125 to 1,031 s each on 16 vCPUs (AMD EPYC).", "relaxed scan of a bond by B3LYP-D4 in C-PCM water, in PySCF (26 atoms): 273 s on 8 vCPUs (AMD EPYC).", "relaxation of the lowest candidates by B3LYP-D4 in C-PCM water, in PySCF, 9 runs (2 to 15 atoms): 12 to 172 s each on 4 vCPUs (AMD EPYC, Intel Xeon).", "vibrations by B3LYP-D4 in C-PCM water, in PySCF, 5 runs (2 to 11 atoms): 7 to 113 s each on 4 vCPUs (AMD EPYC, Intel Xeon).", "search by a learned potential (OrbMol-v2) plus a model of solvation, 3 runs (2 to 10 atoms): 11 to 133 s each on 4 vCPUs (AMD EPYC)."]}